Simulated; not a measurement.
{"formula": "CrO2", "space_group": "P4_2/mnm", "property": "electric field gradients and quadrupole couplings", "method": {"name": "r²SCAN+U (U = 1 eV on Cr)", "program": "dft", "known_error": "In our tests on 74 crystals, none a known magnet or with a U, 83 quadrupole couplings lay typically 10% from the measured ones, but small ones can be far off, and in four salts with nearly degenerate d orbitals Fe's Mössbauer splittings were mostly 1.6 to 3 times too large."}, "notes": ["The gradients are for atoms at rest. Vzz is the tensor's principal value of largest size. A coupling is the size of eQVzz/h, for the isotope's tabulated quadrupole moment Q (Stone, IAEA, INDC(NDS)-0833, 2021).", "The gradients are those of the magnetic state, whose order, uneven filling of the orbitals or slight distortion can give a site a gradient or an asymmetry that the structure's symmetry forbids. Where it makes a site's atoms differ, the largest is given. An NQR line leaves out the hyperfine field of that order, which would split it.", "The remaining notes are on the crystal's structure and ground state.", "r²SCAN+U can choose the wrong magnetic order, or give one to a crystal that really has none."], "caution": "Some of these results are doubtful; see the notes after them.", "values": {"sites": {"Cr": {"Vzz_1e21_V_per_m2": -5.43, "asymmetry": 0.07, "isotope": "53Cr", "quadrupole_coupling_size_MHz": 19.7, "highest_NQR_line_MHz": 9.85}, "O": {"Vzz_1e21_V_per_m2": 2.16, "asymmetry": 0.26, "Vzz_axis": "at right angles to c (towards a neighbouring Cr)", "isotope": "17O", "quadrupole_coupling_size_MHz": 1.34, "highest_NQR_line_MHz": 0.397}}}, "structure": {"cell": {"a": 4.41, "c": 2.925}, "sites": [["Cr", "2a", 0, 0, 0], ["O", "4f", 0.3025, 0.3025, 0]], "relaxed_in": "r²SCAN+U (U = 1 eV on Cr)", "starting_structure": "a calculated one from the Open Quantum Materials Database"}, "ground_state": {"method": "r²SCAN+U", "program": "dft", "energy_above_hull_meV_per_atom": 0, "magnetic_order": "ferromagnetic"}, "notes_on_the_results": {"notes": ["By Löwdin's projections, O's p orbital along the axis of Vzz holds 1.61 electrons, and the two across it 1.64 each on average. These counts move charge from anions to cations, so they compare only between sites with like neighbours, and to about 0.03 electron. In our tests an imbalance of under 0.2 electron followed the gradient poorly.", "At Cr, a coarser mesh of k-points may change the gradient by up to a quarter, or by 0.04 × 10²¹ V/m² where it is small.", "The remaining notes are on the crystal's structure and ground state.", "The crystal's relaxation began in space group Pnnm with 6 atoms in the primitive cell, and ended within 0.03 Å of the higher symmetry of space group P4_2/mnm.", "The electrons with a U may settle in several states, and this is the lowest that a search found in this cell.", "The crystal comes out as a metal with its U, which suits insulators: a U favours moments, and an order of charges or orbitals that would open a gap can be missed."]}, "run_times": {"this_property": ["r²SCAN+U single point with electric field gradients (6 atoms, 6,760 k-points, spin-polarised): 26 s on 16 vCPUs (Intel Xeon).", "r²SCAN+U single point with electric field gradients (6 atoms, 3,000 k-points, spin-polarised): 42 s on 4 vCPUs (Intel Xeon).", "r²SCAN+U single point (6 atoms, 1,536 k-points, spin-polarised): 46 s on 4 vCPUs (Intel Xeon).", "Together these used 13 vCPU-minutes."]}}